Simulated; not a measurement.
{"formula": "K2NaZnB5O10", "space_group": "C2/c", "property": "spin–orbit splittings at the band edges", "method": {"name": "r²SCAN with spin–orbit coupling", "program": "dft", "known_error": "In our tests on 11 semiconductors with no atom heavier than tellurium, r²SCAN's split-off energies were typically 5% under the measured ones (in Carrier and Wei, arXiv:cond-mat/0403409), while its gaps are usually too narrow, and its spin splittings have had only one test against measurement (Sakano et al., arXiv:1205.3005)."}, "notes": ["The bands, and so the gap, were made self-consistent with spin–orbit coupling, with no atom moved.", "The crystal has an inversion, which with time reversal keeps every level twofold, so no band's spins are split.", "Coordinates of k are in the reciprocal axes of the conventional cell.", "The remaining notes are on the crystal's structure and ground state.", "The gap in r²SCAN is typically 20 to 30% too narrow, by our tests."], "values": {"r²SCAN_gap_without_the_coupling_eV": 4.74, "r²SCAN_gap_with_the_coupling_eV": 4.74, "valence_top_at": "near k = (0.5, 0, 0.17)", "conduction_bottom_at": "Γ", "valence_spin_splitting_meV": 0, "valence_spin_splitting_coefficient_α_eV_Å": 0, "conduction_spin_splitting_meV": 0, "conduction_spin_splitting_coefficient_α_eV_Å": 0}, "structure": {"cell": {"a": 7.948, "b": 12.909, "c": 19.418, "beta": 99.77}, "sites": [["K", "8f", 0.0458, 0.0836, 0.4227], ["K", "8f", 0.0958, 0.4063, 0.9385], ["Na", "4e", 0, 0.3536, 0.25], ["Na", "4e", 0, 0.8547, 0.25], ["Zn", "8f", 0.1988, 0.3442, 0.1108], ["B", "8f", 0.0293, 0.1576, 0.5825], ["B", "8f", 0.1605, 0.3434, 0.4153], ["B", "8f", 0.216, 0.2724, 0.6693], ["B", "8f", 0.2335, 0.1729, 0.2037], ["B", "8f", 0.2361, 0.4606, 0.7055], ["O", "8f", 0.0275, 0.3801, 0.4418], ["O", "8f", 0.0534, 0.2238, 0.6386], ["O", "8f", 0.1253, 0.1234, 0.9473], ["O", "8f", 0.1426, 0.2747, 0.3602], ["O", "8f", 0.174, 0.1221, 0.5563], ["O", "8f", 0.2084, 0.3844, 0.6546], ["O", "8f", 0.2089, 0.1982, 0.1362], ["O", "8f", 0.2367, 0.0684, 0.2236], ["O", "8f", 0.2397, 0.4386, 0.1907], ["O", "8f", 0.2461, 0.2533, 0.7442]], "relaxed_in": "r²SCAN", "starting_structure": "a calculated one from the Materials Project"}, "ground_state": {"method": "r²SCAN", "program": "dft", "energy_above_hull_meV_per_atom": 1, "magnetic_order": "none"}, "notes_on_the_results": {"notes": ["Without the coupling, neither edge is a threefold level that lies clear of the other bands, so no split-off energy is given."]}, "run_times": {"this_property": ["r²SCAN+SOC single point with band energies (76 atoms, 9 k-points, with a search for the band edges over many further k-points): 48 s on 16 vCPUs (AMD EPYC)."]}}